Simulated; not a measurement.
{"reaction": "MgEtCl → MgCl + Et", "what": "Loss of Et from chloro(ethyl)magnesium as a radical, in the gas", "ligands": {"Et": "ethyl"}, "about": "Each species is calculated as one uncharged molecule in vacuum, in its lowest form found, whatever its form in a real solid, liquid or vapour. Molecules are chosen to fill series, and some have never been made.", "series": ["Loss of Et from MEtCl as a radical, in the gas", "Loss of X from MgClX as a radical, in the gas", "Loss of Et from MgEtZ as a radical, in the gas"], "method": {"program": "Our DFT code, in Gaussian basis sets, with all electrons and scalar relativity (X2C).", "structures": "Shapes, conformers and spins were searched with the learned potential OrbMol-v2. The lowest few of each spin were then relaxed in PBE0-D3(BJ), which also gave the harmonic vibrations. That used x2c-TZVPPall on C and H, and the energies' basis on other atoms.", "energies": "Single points on those structures, each with a search for lower electronic states, in x2c-TZVPPall (quadruple zeta from K on) with added diffuse functions, and with no counterpoise correction. Open shells are unrestricted, and so is a singlet where that lowers it. Each species has the spin that is lowest in ωB97M-V, which is the main method. ωB97M(2) is a double hybrid.", "CCSD(T)": "On restricted Hartree–Fock orbitals, in x2c-TZVPPall, plus MP2's change on going to x2c-QZVPPall with added diffuse functions. Hf to Hg instead have cc-pwCVTZ-PP and cc-pwCVQZ-PP, with core potentials. The valence is correlated, with any shells just under it, and the rest is frozen. It isn't extrapolated to a complete basis.", "ωB97M-V in PySCF": "A repeat in a second code, PySCF, on the same structures, in def2-TZVPPD, which has core potentials beyond Kr and otherwise no relativity.", "thermal_terms": "An ideal gas at 1 bar, of rigid rotors with PBE0-D3(BJ)'s unscaled harmonic vibrations. The entropy of modes under about 100 cm⁻¹ is damped by Grimme's formula. Only one conformer counts, so entropies and free energies of floppy molecules are rough. All the methods share these terms, and the spin–orbit shift.", "charges_and_bond_orders": "Intrinsic charges and spin populations come from our DFT code's own form of intrinsic atomic orbitals, and bond orders are Wiberg–Mayer indices in similar orbitals.", "spin_orbit_coupling": "Only degenerate radicals' first-order lowering is counted, from their PBE0 orbitals, or for a free atom from our DFT code's built-in PBE atom."}, "check_against_measurements": "This reaction counts as unchecked, as the check had too few cases like it. On 36 measured main-group bond enthalpies (nearly all to H, halogens or alkyls, and none of them to Ga or In), ωB97M-V is off by a mean of 10 kJ/mol (3.1%), and passes the marks that were set beforehand.", "check_of_the_search": "Of 139 random reactions that were searched again, with 2.5 times the effort and other random starts, 0 of 263 species and 2 of 32 saddles came out over 4 kJ/mol lower. The largest fall in a barrier was 41 kJ/mol (13%). The reaction enthalpies moved by a mean of 0.1 kJ/mol (0.04%). That leaves out 1 whose repeat hadn't ended.", "products_less_reactants": {"enthalpy_at_298_K_kJ_per_mol": {"ωB97M-V": 244.8, "PBE0-D3(BJ)": 220.7, "r²SCAN-D4": 207.0, "ωB97M(2)": 231.4, "CCSD(T)": 238.4, "ωB97M-V in PySCF": 244.5}, "agreement": "The 6 values agree on its sign. They span 38 kJ/mol, or 15% of ωB97M-V's.", "its_parts_kJ_per_mol": {"ωB97M-V electronic energy": 253.9, "spin–orbit shift": 0.0, "PBE0-D3(BJ) zero-point energy": -12.3, "heating to 298 K": 3.2}, "PBE0-D3(BJ)_entropy_at_298_K_J_per_mol_K": 159, "ωB97M-V_Gibbs_energy_at_1_bar_kJ_per_mol": {"298 K": 197, "500 K": 164, "700 K": 132}, "D3(BJ)_dispersion's_part_of_PBE0's_value_kJ_per_mol": 4.4}, "the_broken_bond_in_PBE0-D3(BJ)": {"ligand": "Et", "distances_Å": {"Mg–C": 2.083}, "bond_order": 0.57, "relaxed_force_constant_N_per_m": 158, "ligand's_intrinsic_charge_e": -0.63, "ligand's_Bader_charge_e": -0.72, "electronic_energy_to_part_the_unrelaxed_fragments_kJ_per_mol": 268, "their_relaxation_afterwards_kJ_per_mol": {"the rest": 0, "the ligand": -39}}, "ceilings_on_the_rate": {"method": "A rough ceiling, as no path was searched: the equilibrium constant, times the rate at which the two products would rejoin if every collision of hard spheres 5 Å across did so, and at most kT/h. A barrier to rejoining, a change of spin or the need to line up makes the real rate lower, perhaps by powers of ten. It's the forward rate alone, in the high-pressure limit, so a small molecule at a reactor's pressure can be far slower, and a surface far faster. The rates aren't checked against measurements, and an error of 10 kJ/mol changes one 8-fold at 300 °C. The methods share their entropies, whose error can be tenfold too, and isn't in the spread.", "200 °C": {"log10_of_the_rate_per_s": {"ωB97M-V": -8.7, "PBE0-D3(BJ)": -6.0, "r²SCAN-D4": -4.5, "ωB97M(2)": -7.2, "CCSD(T)": -8.0}, "spread_across_methods_in_powers_of_ten": 4.2, "in_ωB97M-V": {"set_by": "the products' parting", "ΔH_kJ_per_mol": 244, "log10_of_the_prefactor_of_exp(−ΔH/RT)_per_s": 18.3}}, "300 °C": {"log10_of_the_rate_per_s": {"ωB97M-V": -4.0, "PBE0-D3(BJ)": -1.8, "r²SCAN-D4": -0.5, "ωB97M(2)": -2.8, "CCSD(T)": -3.4}, "spread_across_methods_in_powers_of_ten": 3.4, "in_ωB97M-V": {"set_by": "the products' parting", "ΔH_kJ_per_mol": 244, "log10_of_the_prefactor_of_exp(−ΔH/RT)_per_s": 18.2}}, "400 °C": {"log10_of_the_rate_per_s": {"ωB97M-V": -0.7, "PBE0-D3(BJ)": 1.2, "r²SCAN-D4": 2.2, "ωB97M(2)": 0.3, "CCSD(T)": -0.2}, "spread_across_methods_in_powers_of_ten": 2.9, "in_ωB97M-V": {"set_by": "the products' parting", "ΔH_kJ_per_mol": 243, "log10_of_the_prefactor_of_exp(−ΔH/RT)_per_s": 18.2}}}, "species": [{"species": "MgEtCl", "name": "chloro(ethyl)magnesium", "formula": "C2H5ClMg", "spin": "singlet", "starts_relaxed": {"by the learned potential": 24, "by DFT, until clearly higher": 1}, "in_PBE0-D3(BJ)": {"bonds_to_the_centre": [{"ligand": "Et", "count": 1, "distances_Å": {"Mg–C": 2.083}, "bond_order": 0.57, "relaxed_force_constant_N_per_m": 158, "ligand's_intrinsic_charge_e": -0.63}, {"ligand": "Cl", "count": 1, "distances_Å": {"Mg–Cl": 2.195}, "bond_order": 0.33, "relaxed_force_constant_N_per_m": 189, "ligand's_intrinsic_charge_e": -0.83}], "angles_degrees": {"C–Mg–Cl": [180]}, "centre's_charge_e": {"intrinsic": 1.45, "Bader": 1.59}, "dipole_moment_D": 2.36, "highest_filled_level_eV": -6.99, "orbital_gap_eV": 5.85, "zero_point_energy_kJ_per_mol": 170.8, "entropy_at_298_K_J_per_mol_K": 330, "strongest_harmonic_infrared_bands_[cm⁻¹,km/mol]": [[214, 36], [550, 55], [603, 93], [3021, 81], [3099, 41]], "atoms_Å": "Mg 0.000 0.000 0.000; C 2.440 -1.348 1.304; C 2.035 -0.176 0.407; H 1.969 -1.293 2.289; H 3.521 -1.385 1.474; H 2.157 -2.312 0.873; H 2.560 -0.243 -0.552; H 2.371 0.767 0.852; Cl -2.148 0.174 -0.418"}}, {"species": "MgCl", "name": "magnesium monochloride", "formula": "ClMg", "spin": "doublet", "⟨S²⟩_in_ωB97M-V": 0.751, "starts_relaxed": {"by the learned potential": 8, "by DFT, until clearly higher": 1}, "in_PBE0-D3(BJ)": {"bonds_to_the_centre": [{"ligand": "Cl", "count": 1, "distances_Å": {"Mg–Cl": 2.211}, "bond_order": 0.33, "relaxed_force_constant_N_per_m": 173, "ligand's_intrinsic_charge_e": -0.87}], "centre's_charge_e": {"intrinsic": 0.87, "Bader": 0.87}, "centre's_intrinsic_spin_population": 0.88, "dipole_moment_D": 3.41, "highest_filled_level_eV": -5.79, "orbital_gap_eV": 2.95, "zero_point_energy_kJ_per_mol": 2.7, "entropy_at_298_K_J_per_mol_K": 234, "strongest_harmonic_infrared_bands_[cm⁻¹,km/mol]": [[452, 73]], "atoms_Å": "Mg 0.000 0.000 0.000; Cl 0.024 0.766 2.074"}}, {"species": "Et", "name": "ethyl radical", "formula": "C2H5", "smiles": "[CH2]C", "spin": "doublet", "⟨S²⟩_in_ωB97M-V": 0.753}], "run_times": ["search over shapes, conformers and spins, with the learned potential OrbMol-v2, 3 runs (2 to 9 atoms): 14 to 24 s each on 4 vCPUs (AMD EPYC, Intel Xeon).", "PBE0-D3(BJ) relaxations and vibrations, in our DFT code, 3 runs (2 to 9 atoms): 16 to 58 s each on 4 vCPUs (AMD EPYC).", "single points in four functionals, with PBE0's charges and bond orders, in our DFT code, 3 runs (2 to 9 atoms): 14 to 59 s each on 4 vCPUs (AMD EPYC).", "CCSD(T) in a triple-zeta basis, and MP2 in a quadruple-zeta one, in our DFT code (9 atoms): 25 s on 8 vCPUs (AMD EPYC).", "CCSD(T) in a triple-zeta basis, and MP2 in a quadruple-zeta one, in our DFT code, 2 runs (2 to 7 atoms): 9 s each on 4 vCPUs (AMD EPYC).", "PBE0-D3(BJ) single points of the two unrelaxed fragments, in our DFT code (2 atoms): 7 s on 4 vCPUs (Intel Xeon)."]}